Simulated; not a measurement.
{"formula": "CHKN2", "space_group": "P2_12_12_1", "property": "refractive index and optical absorption", "method": {"name": "r²SCAN+rVV10 by independent particles, moved to HSE06's gap, without excitons, local fields, phonons or spin–orbit coupling", "program": "dft", "known_error": "In our tests on 54 crystals with direct gaps over 1.2 eV, it missed the refractive index measured below the gap by 3% on average, while Abbe numbers were about a quarter too high, and absorption near the edge was often only half the measured."}, "notes": ["The remaining notes are on the crystal's structure and ground state.", "The gap in r²SCAN+rVV10 is typically 20 to 30% too narrow, by our tests."], "values": {"refractive_index_at_long_wavelengths": 1.66, "electronic_permittivity": 2.77, "refractive_index_at_589_nm": 1.69, "refractive_index_at_589_nm_by_polarisation": {"along a": 1.75, "along b": 1.66, "along c": 1.66}, "birefringence_at_long_wavelengths": 0.084, "birefringence_at_589_nm": 0.09, "abbe_number": 40, "onset_of_direct_absorption_at_1_per_μm_eV": 6.22, "onset_above_band_gap_eV": 0.88, "onset_of_direct_absorption_at_10_per_μm_eV": 6.68, "direct_absorption_at_589_nm_per_μm": 0, "efficiency_of_an_ideal_solar_cell_0.5_μm_thick_by_direct_absorption_percent": 0.0}, "structure": {"cell": {"a": 7.059, "b": 8.863, "c": 8.89}, "sites": [["K", "4a", 0.0087, 0.2463, 0.1452], ["K", "4a", 0.2384, 0.106, 0.5094], ["C", "4a", 0.0185, 0.2548, 0.8097], ["C", "4a", 0.2291, 0.4413, 0.4951], ["N", "4a", 0.114, 0.4335, 0.3972], ["N", "4a", 0.1152, 0.8499, 0.703], ["N", "4a", 0.1324, 0.1574, 0.8301], ["N", "4a", 0.1371, 0.5607, 0.0908], ["H", "4a", 0.0752, 0.9533, 0.7442], ["H", "4a", 0.1729, 0.5209, 0.1955]], "relaxed_in": "r²SCAN+rVV10", "starting_structure": "a measured one from the Crystallography Open Database"}, "ground_state": {"method": "r²SCAN+rVV10", "program": "dft", "energy_above_hull_meV_per_atom": 21, "magnetic_order": "none"}, "notes_on_the_results": {"notes": ["Every transition is moved up by 0.94 eV, which makes the least direct gap 5.34 eV, as in HSE06. That is also its band gap.", "The transition across r²SCAN+rVV10's least direct gap, at Γ, is weak: its Kane energy 2|p|²/m is 0.03 eV, as a mean over polarisations (0.09 along a, 0.00 along b and 0.00 along c). The first transition at that point whose mean Kane energy is 1 eV or more lies 1.77 eV higher.", "Direct absorption that is under 1 per μm, but can still matter in a thick piece, begins at the least direct gap of 5.34 eV.", "Some polarisation reaches 1 per μm at 6.18 eV, and at 6.35 eV all of them do, a spread of 0.17 eV. By axis, it is first reached at 6.35 eV along a, 6.25 eV along b and 6.18 eV along c.", "Up to 12 eV, the mean ε₂, smoothed, has a peak of 7.3 at 8.0 eV.", "The onsets share the error of HSE06's gap. In our tests on crystals other than halides to which it gave 4 to 6 eV, HSE06 missed 14 measured band gaps by 0.4 eV on average, nearly always too narrow, and 28 edges of absorption by as much, either way."]}, "run_times": {"this_property": ["HSE06 single point with band energies (40 atoms, 3×3×3 k-mesh, bands at 7 k-points): 88 s on 16 vCPUs (AMD EPYC).", "r²SCAN+rVV10 single point with independent-particle optics, 2 runs (40 atoms, 36 k-points): 38 s (1 k-point for the optics, 69 empty bands) and 4.2 min (119 empty bands) on 16 vCPUs (AMD EPYC).", "Together these used 1.7 vCPU-hours."]}}